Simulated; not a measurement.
{"formula": "Cs2H6TeO6Cl2", "space_group": "P2_1/c", "property": "band gap under pressure", "method": {"name": "r²SCAN, from cells of slightly less and more volume with the shape and atoms relaxed, at 0 K", "program": "dft", "known_error": "In our tests of r²SCAN on nine mostly stiff crystals without moments, the gap's dE/d ln V was on average 1.0 eV from the measured one and its dE/dP 7 meV per GPa, though a soft crystal's error per GPa can be many times that."}, "notes": ["The slopes leave out spin–orbit coupling, which can change them.", "The remaining notes are on the crystal's structure and ground state.", "The gap in r²SCAN is typically 20 to 30% too narrow, by our tests."], "structure": {"cell": {"a": 6.282, "b": 11.191, "c": 7.923, "beta": 107.83}, "sites": [["Cs", "4e", 0.2417, 0.1301, 0.5577], ["H", "4e", 0.1556, 0.6429, 0.3315], ["H", "4e", 0.2188, 0.6534, 0.6999], ["H", "4e", 0.3821, 0.0795, 0.0744], ["Te", "2a", 0, 0, 0], ["Cl", "4e", 0.3774, 0.6692, 0.1877], ["O", "4e", 0.0168, 0.6406, 0.3654], ["O", "4e", 0.1733, 0.5723, 0.7213], ["O", "4e", 0.2643, 0.0674, 0.9613]], "relaxed_in": "r²SCAN", "starting_structure": "a measured one from the Crystallography Open Database"}, "values": {"gap_slope_with_pressure_meV_per_GPa": 88.2, "gap_slope_with_log_volume_eV": -1.66, "least_direct_gap_slope_with_log_volume_eV": -1.68, "hydrostatic_bulk_modulus_GPa": 18.9}, "ground_state": {"method": "r²SCAN", "program": "dft", "energy_above_hull_meV_per_atom": 0, "band_gap_eV": 4.29, "band_gap_with_spin_orbit_eV": 4.28, "magnetic_order": "none"}, "notes_on_the_results": {"notes": ["With 2% less and more volume (steps of 0.02 in ln V), and the shape and atoms relaxed, the pressure changes by +0.40 and −0.35 GPa, which is a bulk modulus of 18.9 GPa. Each 1% of volume changes a by 0.35%, b by 0.29% and c by 0.38%, and the angles too.", "The r²SCAN gap changes by +34 meV when squeezed and by −33 meV when stretched, so dE/d ln V is −1.66 eV and dE/dP is 88.2 meV per GPa.", "The gap stays direct, so the least direct gap has nearly the same slope."]}, "run_times": {"this_property": ["r²SCAN relaxation in a fixed cell, 9 runs (34 atoms, 90 k-points): from 23 s (2 steps) to 51 s (5 steps) on 16 vCPUs (AMD EPYC), summing to 5.0 min.", "r²SCAN single point with band energies, 3 runs (34 atoms, 20 k-points, bands at 30 k-points): 10 to 12 s each on 16 vCPUs (AMD EPYC), summing to 33 s.", "Together these used 89 vCPU-minutes."]}}